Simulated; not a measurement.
{"series": "Mn in place of B at the dislocations of BAs", "what_changes": "the dislocation", "about": "These values are gathered from the members' own records, and the series may have further members that aren't given here. A pair of members is compared in the methods that have both. The methods disagree on it if two put it in opposite orders, each by more than any stated margin, and it's otherwise too close to tell if one is within that margin. Signs are counted likewise. A percentage is null where the mean size is within the margin. Agreement between methods doesn't show that they're right.", "quantities": [{"quantity": "the binding energy at the best place found, with the Fermi level at mid-gap unless a note says otherwise, in eV (positive for attraction)", "methods_and_checks": ["Plane-wave PAW DFT, on periodic arrays of dislocations 1 to 4 nm apart. r²SCAN relaxed the structures, and the other methods are single points. This kind of calculation missed its small check against measurements. In Si, r²SCAN binds neutral O 44% and neutral B 90% more strongly than measured, and neutral Au 53% more weakly, though measurements average over sites. A weaker check of sites, mostly against images of nitride alloys, passed with 9 of 10: in eight cases in GaN, AlN and diamond (four from one experiment) r²SCAN puts the solute on the observed side of the core, as its size alone would, and in GaN it picks the dislocation that gathers more Al, but not the one that gathers more Mg. Binding energies in other hosts, and the charge levels, are unchecked."], "members": [{"member": "90° Shockley partial (As core; double period)", "note": "Its charge is −2 at the core and 0 in the perfect crystal. Its Fermi level is 15% of the way up the gap. Its record lists doubts."}, {"member": "90° Shockley partial (B core; double period)", "note": "Its charge is 0 at the core and −1 in the perfect crystal. In r²SCAN the clean cell would itself take up charge at that Fermi level, so the neutral line isn't the true reference there.", "r²SCAN": 1.58, "HSE06": 1.54, "dielectric-dependent r²SCAN hybrid": 1.54}, {"member": "30° Shockley partial (As core)", "note": "Its charge is −1 at the core and −1 in the perfect crystal. The main value in HSE06 and the dielectric-dependent r²SCAN hybrid is for another structure at the core, which was relaxed with 5 μB, while r²SCAN's has 3. In r²SCAN the clean cell would itself take up charge at that Fermi level, so the neutral line isn't the true reference there. Its record lists other doubts.", "r²SCAN": 1.56, "HSE06": 1.62, "dielectric-dependent r²SCAN hybrid": 1.6}, {"member": "30° Shockley partial (B core)", "note": "Its charge is 0 at the core and −1 in the perfect crystal. In r²SCAN the clean cell would itself take up charge at that Fermi level, so the neutral line isn't the true reference there.", "r²SCAN": 1.28, "HSE06": 1.18, "dielectric-dependent r²SCAN hybrid": 1.2}]}]}